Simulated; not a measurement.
{"formula": "TlMoH2Cl8", "space_group": "P-1", "property": "electric field gradients and quadrupole couplings", "method": {"name": "r²SCAN+U+rVV10 (U = 2.7 eV on Mo)", "program": "dft", "known_error": "In our tests on 74 crystals, none a known magnet or with a U, 83 quadrupole couplings lay typically 10% from the measured ones, but small ones can be far off, and in four salts with nearly degenerate d orbitals Fe's Mössbauer splittings were mostly 1.6 to 3 times too large."}, "notes": ["The gradients are for atoms at rest. Vzz is the tensor's principal value of largest size. A coupling is the size of eQVzz/h, for the isotope's tabulated quadrupole moment Q (Stone, IAEA, INDC(NDS)-0833, 2021). A site's number counts its element's sites in the structure's order.", "Spin–orbit coupling is left out, which can move the gradients at and beside Tl. In our tests it moved some heavy elements' by next to nothing, and Bi's in Bi₂Se₃ by over half.", "We haven't compared a gradient at Tl with measurement, so the known error doesn't cover it.", "The gradients are those of the magnetic state, whose order, uneven filling of the orbitals or slight distortion can give a site a gradient or an asymmetry that the structure's symmetry forbids. Where it makes a site's atoms differ, the largest is given. An NQR line leaves out the hyperfine field of that order, which would split it.", "Our tests had no ²H.", "The remaining notes are on the crystal's structure and ground state.", "r²SCAN+U+rVV10 can choose the wrong magnetic order, or give one to a crystal that really has none."], "caution": "The crystal's structure or ground state is in some doubt; see the notes after the results.", "structure": {"cell": {"a": 6.265, "b": 5.984, "c": 7.616, "alpha": 77, "beta": 84.68, "gamma": 79.66}, "sites": [["Tl", "1a", 0, 0, 0], ["Mo", "1g", 0, 0.5, 0.5], ["H", "2i", 0.4073, 0.3785, 0.1905], ["Cl", "2i", 0.2037, 0.1345, 0.5583], ["Cl", "2i", 0.3033, 0.6512, 0.3368], ["Cl", "2i", 0.1091, 0.5588, 0.7714], ["Cl", "2i", 0.4518, 0.2037, 0.1082]], "relaxed_in": "r²SCAN+U+rVV10 (U = 2.7 eV on Mo)", "starting_structure": "a calculated one from the Alexandria database"}, "values": {"sites": {"Tl": {"Vzz_1e21_V_per_m2": 1.49, "asymmetry": 0.6}, "Mo": {"Vzz_1e21_V_per_m2": 11.0, "asymmetry": 0.3, "isotope": "95Mo", "quadrupole_coupling_size_MHz": 5.83, "highest_NQR_line_MHz": 1.72}, "H": {"Vzz_1e21_V_per_m2": 2.03, "asymmetry": 0.02, "isotope": "2H", "quadrupole_coupling_size_MHz": 0.14, "highest_NQR_line_MHz": 0.106}, "Cl1": {"Vzz_1e21_V_per_m2": 8.37, "asymmetry": 0.2, "Vzz_axis": "towards a neighbouring Mo", "isotope": "35Cl", "quadrupole_coupling_size_MHz": 16.5, "highest_NQR_line_MHz": 8.32}, "Cl2": {"Vzz_1e21_V_per_m2": 11.4, "asymmetry": 0.43, "Vzz_axis": "towards a neighbouring Mo", "isotope": "35Cl", "quadrupole_coupling_size_MHz": 22.4, "highest_NQR_line_MHz": 11.6}, "Cl3": {"Vzz_1e21_V_per_m2": 12.3, "asymmetry": 0.46, "Vzz_axis": "towards a neighbouring Mo", "isotope": "35Cl", "quadrupole_coupling_size_MHz": 24.2, "highest_NQR_line_MHz": 12.5}, "Cl4": {"Vzz_1e21_V_per_m2": 27.7, "asymmetry": 0.14, "Vzz_axis": "towards a neighbouring H", "isotope": "35Cl", "quadrupole_coupling_size_MHz": 54.7, "highest_NQR_line_MHz": 27.4}}}, "ground_state": {"method": "r²SCAN+U+rVV10", "program": "dft", "energy_above_hull_meV_per_atom": 73, "magnetic_order": "ferromagnetic"}, "notes_on_the_results": {"notes": ["By Löwdin's projections, Cl2's p orbital along the axis of Vzz holds 1.66 electrons, and the two across it 1.84 each on average; Cl3's p orbital along the axis of Vzz holds 1.65 electrons, and the two across it 1.85 each on average; Cl4's p orbital along the axis of Vzz holds 1.42 electrons, and the two across it 1.95 each on average. These counts move charge from anions to cations, so they compare only between sites with like neighbours, and to about 0.03 electron. In our tests such counts followed large changes of a gradient, but not always those of about 10%.", "The remaining notes are on the crystal's structure and ground state.", "The crystal's relaxation moved far from the starting structure.", "The crystal's strongest bonds, judged by their lengths, formed chains before its relaxation, and now form a three-dimensional network.", "The electrons with a U may settle in several states, and this is the lowest that a search found in this cell.", "The gap in r²SCAN+U+rVV10 may be too narrow, but a U on Mo or W can also open a gap in a crystal that is really a metal."]}, "run_times": {"this_property": ["r²SCAN+U+rVV10 single point with electric field gradients (12 atoms, 144 k-points, spin-polarised): 56 s on 16 vCPUs (Intel Xeon).", "r²SCAN+U+rVV10 single point (12 atoms, 144 k-points, spin-polarised): 46 s on 16 vCPUs (Intel Xeon).", "Together these used 27 vCPU-minutes."]}}